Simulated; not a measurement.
{"formula": "RbNa3Ca4Cl12", "space_group": "Im-3", "property": "band gap", "method": {"name": "HSE06, without phonons or spin–orbit coupling, but for the values that name the coupling", "program": "dft"}, "structure": {"cell": {"a": 10.226}, "sites": [["Rb", "2a", 0, 0, 0], ["Na", "6b", 0, 0.5, 0.5], ["Ca", "8c", 0.25, 0.25, 0.25], ["Cl", "24g", 0, 0.1818, 0.3045]], "relaxed_in": "r²SCAN+rVV10", "starting_structure": "a calculated one from the Alexandria database"}, "values": {"band_gap_eV": 6.78, "gap_type": "indirect, but nearly direct", "valence_top_at": "H", "conduction_bottom_at": "Γ", "least_direct_gap_eV": 6.8, "least_direct_gap_at": "Γ", "band_gap_with_spin_orbit_eV": 6.76}, "ground_state": {"method": "r²SCAN+rVV10", "program": "dft", "energy_above_hull_meV_per_atom": 24, "band_gap_eV": 6.05, "magnetic_order": "none"}, "notes_on_the_results": {"notes": ["The gap with spin–orbit coupling is HSE06's, less the 0.02 eV that the coupling takes from the gap in r²SCAN on this structure."], "on_the_method": {"known_error": "In our tests on 19 halides to which it gave over 6 eV, HSE06 was 2 eV narrower than the measured gap on average."}}, "run_times": {"this_property": ["HSE06 single point with band energies (20 atoms, 3×3×3 k-mesh, bands at 3 k-points): 14 s on 16 vCPUs (Intel Xeon).", "r²SCAN single point, 2 runs (20 atoms): 8 s (3×3×3 k-mesh) and 13 s (5×5×5 k-mesh) on 4 vCPUs (Intel Xeon).", "r²SCAN single point with band energies (20 atoms, 3×3×3 k-mesh, bands at 25 k-points): 12 s on 16 vCPUs (Intel Xeon).", "r²SCAN single point with band energies (20 atoms, 3×3×3 k-mesh, bands at 14 k-points): 13 s on 4 vCPUs (Intel Xeon).", "r²SCAN+SOC single point with band energies (20 atoms, 3×3×3 k-mesh, with a search for the band edges over many further k-points): 11 s on 16 vCPUs (Intel Xeon).", "Together these used 12 vCPU-minutes.", "Of these, the runs added for a study of the band edges with spin–orbit coupling (methods run: r²SCAN, r²SCAN+SOC) used 8.4 vCPU-minutes.", "A calculation may also rest on runs that weren't added for it."]}}